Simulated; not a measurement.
{"property": "energy of a planar fault", "host": "Cu3Pt", "host_structure": "L1₂", "fault": "superlattice extrinsic stacking fault on (1 1 1), with a shift of 1/3[-1 -1 2] on each of two neighbouring planes", "series": ["The superlattice extrinsic stacking fault on (1 1 1), with a shift of 1/3[-1 -1 2] on each of two neighbouring planes in L1₂ crystals", "Planar faults in L1₂ Cu3Pt"], "definition": "The energy is the excess over the perfect crystal, for each unit of the fault's area.", "method": "r²SCAN, with plane waves and PAW, in a periodic cell of 44 atoms with no vacuum, and one fault in its 23 Å. The learned potential PET-MAD relaxed 4 shaken starts, and 4 in cells doubled in the plane. r²SCAN relaxed the ideal structure, the potential's lowest and a shake of the best, with the atoms and the cell's third vector free. No atom was added or removed. The plane waves faded out smoothly about a cutoff of 570 eV, with Gaussian smearing of 0.2 eV, and energies are taken to zero width. It was relaxed on 8×8×2 (generalised) k-points, and its energy is on 16×16×4 (generalised). The DFT code's search for lower electronic states ran on each final structure, on the coarser mesh, and included magnetic ones. PBEsol, RPBE and LDA repeated it as single points on r²SCAN's structures, at 360, 360 and 360 eV. The structures were scaled by 0.995 for PBEsol, 1.022 for RPBE and 0.985 for LDA, which brings the pure host to that functional's own volume. There is no spin–orbit coupling, and no vibration or temperature. Neighbours are listed out to 3.18 Å, or to 1.22 times the nearest one's distance if that is more.", "known_errors": "This method missed its check against measurements. On 15 faults in eight ordered metals the median error was 41% (57 mJ/m²), 13 were too high, seven of them twofold or more, and only 52 of 75 pairs were in the right order. Cells half as long again moved 14 faults' energies by 1.2 mJ/m² (0.5%) on average, and at most by 9 (2.5%). A search with about three times the starts changed none of 19 boundaries drawn at random. A metal's expansion is an estimate, corrected by the finer mesh's stress and a guessed stiffness, and can differ by 0.05 Å from its relaxed structure's.", "fault_energy_mJ_per_m2": {"r2SCAN": 90.5, "PBEsol": 90.8, "RPBE": 84.4, "LDA": 91.9}, "agreement": "The methods agree on the sign. They span 7.5, or 8% of their mean size.", "at_the_fault_r2SCAN": {"energy_for_each_cell_of_the_plane_meV": 132.8, "area_of_that_cell_ang2": 23.5, "on_the_coarser_mesh_mJ_per_m2": 85.7, "expansion_along_the_normal_ang": -0.04, "nearest_inequivalent_atoms": [{"element": "Pt", "height_ang": -4.25, "neighbours_ang": "9 Cu at 2.604, 3 Cu at 2.615", "bader_charge_e": -0.68}, {"element": "Cu", "height_ang": -4.24, "neighbours_ang": "2 Cu at 2.593, 4 Pt at 2.604, 6 Cu at 2.604", "bader_charge_e": 0.23}, {"element": "Cu", "height_ang": -2.12, "neighbours_ang": "2 Cu at 2.562, 4 Cu at 2.594, 2 Pt at 2.605, 2 Pt at 2.616, 2 Cu at 2.648", "bader_charge_e": 0.22}, {"element": "Pt", "height_ang": -2.12, "neighbours_ang": "3 Cu at 2.598, 9 Cu at 2.605", "bader_charge_e": -0.68}, {"element": "Cu", "height_ang": 0.0, "neighbours_ang": "4 Cu at 2.595, 2 Pt at 2.598, 4 Cu at 2.605, 2 Pt at 2.605", "bader_charge_e": 0.22}, {"element": "Pt", "height_ang": 0.0, "neighbours_ang": "6 Cu at 2.605, 6 Cu at 2.617", "bader_charge_e": -0.66}]}, "starts_on_the_coarser_mesh_r2SCAN": [{"start": "the ideal structure", "atoms": 44, "energy_mJ_per_m2": 85.7, "sideways_move_from_the_ideal_ang": 0.0, "ended": "as the one given"}, {"start": "the potential's lowest", "atoms": 44, "energy_mJ_per_m2": 85.7, "sideways_move_from_the_ideal_ang": 0.0}, {"start": "a shake of the best", "atoms": 44, "energy_mJ_per_m2": 85.7, "sideways_move_from_the_ideal_ang": 0.0}], "perfect_crystal_r2SCAN": {"space_group": "Pm-3m (221)", "unstrained_cell_to_which_the_indices_refer": {"a_ang": 3.684, "b_ang": 3.684, "c_ang": 3.684, "alpha": 90.0, "beta": 90.0, "gamma": 90.0}, "bulk_modulus_at_fixed_shape_and_sites_GPa": 189, "atoms": [{"element": "Cu", "neighbours_ang": "8 Cu at 2.605, 4 Pt at 2.605", "bader_charge_e": 0.23}, {"element": "Pt", "neighbours_ang": "12 Cu at 2.605", "bader_charge_e": -0.68}]}, "structure_r2SCAN": {"space_group": "R-3m (166)", "cell_ang": [[5.21, 0.0, 0.0], [2.605, 4.512, 0.0], [-2.605, 1.504, 23.362]], "atoms_ang": ["Cu 3.907 3.760 1.082", "Cu 5.210 1.504 1.082", "Cu 6.512 3.760 1.082", "Pt 2.605 1.504 1.084", "Cu 3.907 0.752 3.207", "Cu 2.605 3.008 3.207", "Cu 1.302 0.752 3.207", "Pt 5.210 3.008 3.207", "Cu 1.302 2.256 5.329", "Cu 5.210 4.511 5.329", "Cu 3.907 2.256 5.329", "Pt 2.605 4.512 5.328", "Cu 3.929 3.747 7.450", "Cu 0.000 1.529 7.450", "Cu 1.281 3.747 7.450", "Pt 2.605 1.504 7.455", "Cu 1.302 2.256 9.574", "Cu 5.210 4.512 9.574", "Cu 3.907 2.256 9.574", "Pt 2.605 4.512 9.574", "Cu -1.324 0.764 11.697", "Cu 2.605 2.983 11.697", "Cu 1.324 0.764 11.697", "Pt 0.000 3.008 11.693", "Cu 1.303 2.256 13.818", "Cu 5.210 4.512 13.818", "Cu 3.907 2.256 13.818", "Pt 2.605 4.512 13.819", "Cu 3.907 3.760 15.941", "Cu 0.000 1.504 15.941", "Cu 1.303 3.760 15.941", "Pt 2.605 1.504 15.940", "Cu 1.302 5.264 18.066", "Cu 2.605 3.008 18.066", "Cu 3.907 5.264 18.066", "Pt 0.000 3.008 18.063", "Cu 1.302 2.256 20.192", "Cu 0.000 4.511 20.192", "Cu -1.302 2.256 20.192", "Pt 2.605 4.512 20.190", "Cu 3.907 3.760 22.317", "Cu 0.000 1.504 22.317", "Cu 1.302 3.760 22.317", "Pt 2.605 1.504 22.319"]}, "run_times": ["r²SCAN relaxation of the perfect crystal, in the DFT code (4 atoms): 32 s on 8 vCPUs (AMD EPYC).", "a search of a boundary's structures on the learned potential PET-MAD (44 atoms): 57 s on 16 vCPUs (AMD EPYC).", "r²SCAN relaxation of a fault, with single points of it and of the perfect crystal, in the DFT code (44 atoms): 1,556 s on 16 vCPUs (AMD EPYC).", "PBEsol search for the perfect crystal's volume, in the DFT code (4 atoms): 16 s on 8 vCPUs (Intel Xeon).", "PBEsol single points on r²SCAN's structures, in the DFT code (44 atoms): 385 s on 16 vCPUs (Intel Xeon 6975P-C).", "RPBE search for the perfect crystal's volume, in the DFT code (4 atoms): 22 s on 8 vCPUs (Intel Xeon).", "RPBE single points on r²SCAN's structures, in the DFT code (44 atoms): 341 s on 16 vCPUs (Intel Xeon 6975P-C).", "LDA search for the perfect crystal's volume, in the DFT code (4 atoms): 14 s on 8 vCPUs (Intel Xeon).", "LDA single points on r²SCAN's structures, in the DFT code (44 atoms): 445 s on 16 vCPUs (Intel Xeon 6975P-C)."]}